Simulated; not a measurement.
{"formula": "LiNp2I8", "space_group": "P-1", "property": "band gap", "method": {"name": "HSE06, without phonons or spin–orbit coupling", "program": "dft", "known_error": "We have no test on such magnets, and in our tests on four magnetic dioxides of actinides HSE06 missed the measured gap by 0.3 eV on average."}, "notes": ["The least direct gap is taken within one spin.", "HSE06 with spin–orbit coupling isn't set up here for magnets.", "Spin–orbit coupling, which is left out, splits a partly filled f shell, and may change this gap markedly.", "Coordinates of k are in the reciprocal axes of the conventional cell.", "The remaining notes are on the crystal's structure and ground state.", "A partly filled 5f shell has several states in r²SCAN, and a calculation can end in one that is up to 0.1 eV per atom above the lowest, with another gap and another ranking of the magnetic orders.", "The ground state's moments on neptunium are the spins alone, without the orbital moments that spin–orbit coupling brings. The real moments on neptunium, and their order, may be quite different, or they may vanish.", "r²SCAN puts the filled 5f levels of neptunium too high and the empty ones too low, so the real gap may be much wider than r²SCAN's, as it was by 1.5 to 2 eV in our tests of three dioxides.", "r²SCAN+rVV10 can choose the wrong magnetic order, or give one to a crystal that really has none."], "caution": "The crystal's structure or ground state is in some doubt; see the notes after the results.", "values": {"band_gap_eV": 0.41, "gap_type": "indirect, but nearly direct", "valence_top_at": "zone-boundary point k = (0.5, 0.5, 0)", "conduction_bottom_at": "zone-boundary point k = (0.5, 0, −0.5)", "least_direct_gap_eV": 0.44, "least_direct_gap_at": "zone-boundary point k = (0.5, 0, 0)", "band_gap_with_spin_orbit_eV": null}, "structure": {"cell": {"a": 7.854, "b": 7.944, "c": 8.453, "alpha": 86.71, "beta": 89.79, "gamma": 62.52}, "sites": [["Li", "1a", 0, 0, 0], ["Np", "2i", 0.2428, 0.0193, 0.635], ["I", "2i", -0.0015, 0.1977, 0.3247], ["I", "2i", 0.0515, 0.6716, 0.1842], ["I", "2i", 0.4343, 0.794, 0.9279], ["I", "2i", 0.4458, 0.2686, 0.5744]], "relaxed_in": "r²SCAN+rVV10", "starting_structure": "a calculated one from the Alexandria database"}, "ground_state": {"method": "r²SCAN+rVV10", "program": "dft", "energy_above_hull_meV_per_atom": 58, "band_gap_eV": 0.07, "magnetic_order": "ferromagnetic", "kind_of_order_is_decided_in_this_method": false}, "notes_on_the_results": {"notes": ["Both edges belong to the majority spin.", "The remaining notes are on the crystal's structure and ground state.", "The crystal's relaxation moved far from the starting structure.", "The magnetic order is undecided, since the lowest states are too close to rank with confidence.", "The gap depends on the order: in r²SCAN+rVV10 and on the same k-points, another state, with opposed spins and no net moment, has a gap of 0.22 eV."]}, "run_times": {"this_property": ["HSE06 single point with band energies, 3 runs (11 atoms, 3×3×3 k-mesh, spin-polarised): from 21 min (bands at 7 k-points) to 26 min (bands at 9 k-points) on 32 vCPUs (Intel Xeon), summing to 72 min.", "PBEsol+U single point, 2 runs (11 atoms, 8 k-points, spin-polarised): 35 s to 5.8 min each on 4 vCPUs (Intel Xeon).", "PBEsol+U search for the lowest filling of the orbitals (11 atoms, 8 k-points, spin-polarised, light settings): 3.8 min on 4 vCPUs (Intel Xeon).", "Together these used 39 vCPU-hours."]}}